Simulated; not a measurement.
{"formula": "Ca2LaMg9", "space_group": "R-3m", "property": "plasma frequency and Fermi velocity", "method": {"name": "r²SCAN", "program": "The DFT code and BoltzTraP2 26.3.1", "known_error": "In our tests on 28 metals, its plasma frequencies missed the measured ones by 13% in the median and were mostly too high, most of all in the magnets Fe and FeSn, at 1.7 and 2.6 times the measured."}, "notes": ["BoltzTraP2 interpolated the bands from 1248 irreducible k-points. The sums over the Fermi surface are at 300 K, without spin–orbit coupling. The plasma frequency is Drude's, unscreened. All electrons are taken to have one mean free path λ, which isn't calculated. Correlations that make electrons heavier are left out."], "values": {"plasma_frequency_eV": 3.52, "rms_fermi_velocity_1e5_m_per_s": 4.57, "resistivity_times_mean_free_path_1e-16_ohm_m2": 19.5, "lowest_plasma_frequency_eV": 3.46, "highest_plasma_frequency_eV": 3.63, "resistivity_times_mean_free_path_along_best_axis_1e-16_ohm_m2": 17.9, "resistivity_times_mean_free_path_along_worst_axis_1e-16_ohm_m2": 20.4}, "structure": {"cell": {"a": 6.152, "c": 29.914}, "sites": [["Ca", "6c", 0, 0, 0.1426], ["La", "3a", 0, 0, 0], ["Mg", "3b", 0, 0, 0.5], ["Mg", "6c", 0, 0, 0.3336], ["Mg", "18h", 0.1654, 0.8346, 0.2503]], "relaxed_in": "r²SCAN", "starting_structure": "a calculated one from the Alexandria database"}, "ground_state": {"method": "r²SCAN", "program": "dft", "energy_above_hull_meV_per_atom": 22, "magnetic_order": "none"}, "notes_on_the_results": {"notes": ["The plasma frequency is 3.46 eV in the ab plane and 3.63 along c, with a root mean square of 3.52. On their own k-mesh, these sums have 0.62 states per eV and atom at the Fermi level.", "The resistivity times λ is 20.4 × 10⁻¹⁶ Ω m² in the ab plane and 17.9 along c, with a harmonic mean of 19.5."]}, "run_times": {"this_property": ["r²SCAN single point with band energies, 9 runs (12 atoms, 196 k-points): from 8 s (bands at 35 k-points) to 28 s (bands at 1,248 k-points) on 16 vCPUs (AMD EPYC), summing to 2.6 min.", "BoltzTraP2, band interpolation and Boltzmann transport, 5 runs (12 atoms, 8 bands): from 4 s (35 irreducible k-points) to 14 s (1,248 irreducible k-points) on 4 vCPUs (AMD EPYC), summing to 36 s.", "Together these used 45 vCPU-minutes."]}}